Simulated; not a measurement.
{"formula": "GdCu2In", "space_group": "Fm-3m", "property": "plasma frequency and Fermi velocity", "method": {"name": "r²SCAN", "program": "The DFT code and BoltzTraP2 26.3.1", "known_error": "In our tests on 28 metals, its plasma frequencies missed the measured ones by 13% in the median and were mostly too high, most of all in the magnets Fe and FeSn, at 1.7 and 2.6 times the measured."}, "notes": ["BoltzTraP2 interpolated the bands from 1221 irreducible k-points. The sums over the Fermi surface are at 300 K, without spin–orbit coupling, averaged over magnetic domains. The plasma frequency is Drude's, unscreened. All electrons are taken to have one mean free path λ, which isn't calculated. Correlations that make electrons heavier are left out.", "These are the figures of the magnetic order that is given, and can change much with that order.", "The remaining notes are on the crystal's structure and ground state.", "r²SCAN can choose the wrong magnetic order in a metal."], "values": {"plasma_frequency_eV": 4.16, "rms_fermi_velocity_1e5_m_per_s": 5.97, "resistivity_times_mean_free_path_1e-16_ohm_m2": 18.0}, "structure": {"cell": {"a": 6.635}, "sites": [["Gd", "4a", 0, 0, 0], ["Cu", "8c", 0.25, 0.25, 0.25], ["In", "4b", 0.5, 0.5, 0.5]], "relaxed_in": "r²SCAN", "starting_structure": "a measured one from the Crystallography Open Database"}, "ground_state": {"method": "r²SCAN", "program": "dft", "energy_above_hull_meV_per_atom": 41, "magnetic_order": "antiferromagnetic"}, "notes_on_the_results": {"notes": ["On their own k-mesh, these sums have 0.34 states per eV and atom at the Fermi level."]}, "run_times": {"this_property": ["r²SCAN single point with band energies, 18 runs (16 atoms, 864 k-points, spin-polarised): from 40 s (bands at 30 k-points) to 96 s (bands at 244 k-points) on 16 vCPUs (AMD EPYC), summing to 22 min.", "BoltzTraP2, band interpolation and Boltzmann transport, 5 runs (16 atoms): from 10 s (20 bands, 180 irreducible k-points) to 28 s (20 bands, 1,221 irreducible k-points) on 4 vCPUs (AMD EPYC), summing to 78 s.", "Together these used 5.9 vCPU-hours."]}}